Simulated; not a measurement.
{"formula": "Ti3NbAu2C2", "space_group": "P3m1", "property": "orbital make-up of the electronic states", "method": {"name": "r²SCAN, with Löwdin's projections of the states", "program": "our DFT code", "known_error": "In our tests on 61 crystals, our DFT code and VASP agreed within 0.05 eV on a centre and 1 point on a share nine times in ten, but another choice of orbitals often changes a share by 10 to 60% of itself, and typically moves a centre by 0.1 eV, or by 0.3 for an early metal's d and 0.7 for a metal's p."}, "notes": ["Our DFT code projects the states on free atoms' orbitals, made orthogonal by Löwdin's method, and our own script averages over energy, so counts and shares are approximate.", "A shell's centre is the mean energy of the middle 80% of its filled states, over all its element's atoms, and its marks are the means around their 10% and 90% points. Its count includes its share of the bonds, so a formally empty shell has one too.", "Energies are from the Fermi level, and states are counted down to −12 eV, or −17 for Ti 3d, Nb 4d and C 2p. A shell may have gaps between its marks, so its centre is a mean and needn't be a level. Weight in a distant band can pull a mark far out, and the centre too.", "Densities of states are of both spins, and are converged to about 5%, except beside narrow peaks and in dips. Those at the Fermi level are averaged over about 0.1 eV, so beside a steep edge they take in its tail.", "The rest of the states lies in shells that aren't named, such as most elements' outer s, or in no orbital, as between the atoms. Most metals' empty p shells aren't projected on, so their neighbours' counts and shares take in part of that weight.", "These states are calculated without spin–orbit coupling, which would split Au 5d."], "values": {"filled_shells": {"Ti 3d": {"electrons_per_atom": 2.8, "centre_eV": -2.42, "lower_mark_eV": -6.5, "upper_mark_eV": -0.3}, "Nb 4d": {"electrons_per_atom": 4.1, "centre_eV": -2.94, "lower_mark_eV": null, "upper_mark_eV": -0.4}, "Au 5d": {"electrons_per_atom": 9.6, "centre_eV": -4.74, "lower_mark_eV": -5.9, "upper_mark_eV": -3.1}, "C 2p": {"electrons_per_atom": 3.3, "centre_eV": -3.72, "lower_mark_eV": -5.4, "upper_mark_eV": -2.5}}, "states_at_the_fermi_level_per_eV_per_atom": 0.71, "mean_states_per_eV_per_atom_in_ranges_from_the_fermi_level": {"−1.5 to 0 eV": 0.62, "−0.3 to 0 eV": 0.69, "0 to 0.3 eV": 0.47, "0 to 1.5 eV": 0.52}, "shares_at_the_fermi_level_percent": {"Ti 3d": 63, "Nb 4d": 13, "Au 5d": 4, "C 2p": 4, "the rest": 17}, "states_at_the_fermi_level_per_eV_per_atom_of_its_element": {"Ti 3d": 1.19, "Nb 4d": 0.72, "Au 5d": 0.13, "C 2p": 0.1}}, "structure": {"cell": {"a": 3.085, "c": 13.699}, "sites": [["Ti", "1a", 0, 0, 0], ["Ti", "1a", 0, 0, 0.3249], ["Ti", "1b", "1/3", "2/3", 0.4939], ["Nb", "1b", "1/3", "2/3", 0.8257], ["Au", "1a", 0, 0, 0.6554], ["Au", "1b", "1/3", "2/3", 0.1622], ["C", "1c", "2/3", "1/3", 0.4094], ["C", "1c", "2/3", "1/3", 0.9172]], "relaxed_in": "r²SCAN", "starting_structure": "a calculated one, made by putting other elements into a structure from the Materials Project or the Crystallography Open Database and relaxing it with the learned potential PET-OMat"}, "ground_state": {"method": "r²SCAN", "program": "our DFT code", "energy_above_hull_meV_per_atom": 39, "magnetic_order": "none"}, "notes_on_the_results": {"notes": ["Part of Nb 4d lies far down, among the s bands, which pull its lower mark down to −7.5 eV, so that isn't given as a value.", "Within 1.5 eV of the Fermi level the density of states, per eV and atom and averaged over about 0.1 eV, is highest (0.82) at −0.80 eV. It stays above half of that from −1.43 to +0.18 eV. Within 1.5 eV of the Fermi level it is lowest (0.34) at the lower end of that range."]}, "run_times": {"this_property": ["Our DFT code, r²SCAN single point with density of states (8 atoms, 507 k-points, 2,880-point k-mesh for the density of states): 19 s on 16 vCPUs (AMD EPYC)."]}}